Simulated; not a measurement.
{"step": "AlF2* → AlF* + F*", "face": "RuAl(100)", "about": "Part of a network of reactions for the thermal atomic layer deposition of RuAl on itself. The slab was cut from the crystal at rev-vdW-DF2's lattice (a = 2.993 Å), and is 8.8 Å thick, with its lowest 57% of atoms held and Al outermost. In rev-vdW-DF2 it had the lowest surface energy of 8 endings of 5 low-index faces that aren't polar, each in its smallest cell, at chemical potentials midway between those of the film's equilibria with its two neighbouring solids. In rev-vdW-DF2's tests of this slab with Cl, CO and an adatom, a finer k-mesh than the energies' moved an energy of adsorption by up to 0.02 eV (0.9%), a wider cell (where the site was the same) by 0.02 eV (0.9%), and more held layers by 0.02 eV (1.2%), where the percentages are of those energies' mean size.", "method": "Plane-wave PAW DFT in our DFT code. rev-vdW-DF2 made the structures and vibrations, from starts that learned potentials proposed, and r²SCAN+rVV10, optB88-vdW and RPBE are single points on those structures. optB88-vdW is close kin to rev-vdW-DF2, so their agreement shows little, and RPBE has no dispersion, so it binds large fragments too weakly. A star marks what is adsorbed. Each fragment is alone in its cell on a clean face, where a film that grows is crowded and rough. Energies are electronic, with no zero-point energy unless they say so. The slab is Al48Ru36, with its lowest 48 atoms held, in a cell of 1.07 nm² by 25 Å, with a dipole correction. Its k-mesh is 2×2 shifted for structures and 3×3 for energies, which are extrapolated from a Gaussian smearing of 0.2 eV. Each energy had a search for lower electronic states. rev-vdW-DF2's also tested for a magnet, and the other methods have spin only where it found one. Wavenumbers are with the slab held still, so by the reduced mass the stretch of a bond to one of its atoms is too low, by up to about half where that atom is much the lighter. Reactants and products are each at their lowest found, and apart, from runs that aren't among those timed here. Atoms count as bonded within 1.22 times the sum of their covalent radii plus 0.1 Å, and hollows of different stacking aren't told apart.", "search": "The learned potential PET-MAD began 18 scans and 40 guesses with the bonds half made, and refined the lowest, which it also tried at 24 other places. Another learned potential climbed from 32 copies of the lowest tops. DFT tried 2 of the lowest paths, and a lower one may exist. Moves between sites and conformers are taken to be faster than the step. One calculator jumped between all these structures, which is the likely cause of any warning on its trajectory's energy.", "known_errors": ["Against 15 barriers of small molecules on Ru, Rh, Ir and NiAl, derived from measurements (three are those of functionals that match molecular beams, one of them RPBE), the mean absolute error was 0.41 eV (46% of the mean size) in rev-vdW-DF2, 0.50 (55%) in r²SCAN+rVV10, 0.35 (39%) in optB88-vdW and 0.16 (18%) in RPBE. On average rev-vdW-DF2 put the 7 from the gas 0.56 eV (77%) too low, the 5 splittings on the surface 0.29 eV (31%) too low and the 3 recombinations 0.28 eV (22%) too high. In rev-vdW-DF2, 29 differences between them of over 0.2 eV (0.87 on average) were 58% off, and 86% had the right sign. So rev-vdW-DF2 missed our pass mark (0.2 eV and 25%, with differences under 50% off and 85% right in sign). RPBE met it. Trends between faces are barely tested. No measured case had a halogen, a precursor or a large ligand, or was on Mo or a silicide.", "In all 26 whole reactions that were checked against tabulated enthalpies (of metal halides, carbonyls and RuO₄), all four methods put the way from the gaseous precursor to the film too far uphill, by a mean 1.6 to 1.9 eV a molecule (47% to 57% of the mean size). Their spread doesn't show this error, and how it's shared among the steps is unknown.", "A random 162 steps were searched again on PET-MAD alone, about three times as hard and from another seed. In rev-vdW-DF2 its top was over 0.1 eV lower (about 14% of a typical barrier) in 24, and that much higher in 11. Only 10 of the lower ones were converged saddles that lead to the products, and those were at most 0.5 eV lower.", "As a test of the program alone, VASP made r²SCAN+rVV10 single points on the same structures for 1099 steps of smaller fragments without spin. Its barriers differed from our DFT code's by a mean 0.004 eV (0.6% of their mean size), and by at most 0.03."], "outcome": "The top is a saddle that was converged on DFT's forces, with a negative curvature along its mode. DFT relaxations from its two sides gave the structures before and after it. Those could stop at 0.05 eV/Å, so either may be a shelf and no true minimum.", "top_above_the_reactants_eV": {"rev-vdW-DF2": 0.59, "r²SCAN+rVV10": 0.8, "optB88-vdW": 0.54, "RPBE": 0.52, "range": "0.28 eV, 46% of their mean size (0.26 eV without RPBE)"}, "reaction_energy_eV": {"rev-vdW-DF2": 0.41, "r²SCAN+rVV10": 0.57, "optB88-vdW": 0.4, "RPBE": 0.26, "range": "0.31 eV, 76% of their mean size (0.17 eV without RPBE)", "signs": "agree"}, "rates": {"about": "By transition-state theory, at kT/h over the highest in free energy of the top and the two sides, with no tunnelling, diffusion or count of equivalent paths. Where two fragments meet, a constant is per site, and is to be multiplied by both coverages. The adsorbate's atoms vibrate harmonically on a rigid slab, with imaginary modes and those under 50 cm⁻¹ raised to that, which understates the entropy of what is loosely bound.", "°C": [200, 300, 400], "forward": {"rev-vdW-DF2_zero_point_change_to_the_top_eV": -0.02, "rev-vdW-DF2_prefactor_over_the_top_at_300_°C_per_s": "8.2e+12", "log10_rate_constant_per_s": {"rev-vdW-DF2": [6.8, 7.9, 8.7], "r²SCAN+rVV10": [4.6, 6.1, 7.1], "optB88-vdW": [7.3, 8.3, 9.0], "RPBE": [7.5, 8.5, 9.1], "range": [2.9, 2.4, 2.0], "range_without_RPBE": [2.7, 2.2, 1.9]}}, "backward": {"rev-vdW-DF2_zero_point_change_to_the_top_eV": -0.01, "rev-vdW-DF2_prefactor_over_the_top_at_300_°C_per_s": "2.3e+12", "log10_rate_constant_per_s": {"rev-vdW-DF2": [10.5, 10.9, 11.1], "r²SCAN+rVV10": [10.0, 10.4, 10.7], "optB88-vdW": [10.9, 11.1, 11.3], "RPBE": [9.6, 10.1, 10.4], "range": [1.3, 1.0, 0.9], "range_without_RPBE": [0.9, 0.7, 0.6]}}}, "in_rev-vdW-DF2": {"apart": {"AlF2*": "Al to 4 Al; F to 1 Al (×2)", "AlF*": "Al to 4 Al; F to 1 Al", "F*": "F to 1 Al"}, "along_the_path": {"before": {"eV_against_the_top_on_the_structures_mesh": -0.32, "parting_Al1–F3_Å": 1.9, "bonded": "Al to 3 Al; F to 1 Al (×2)"}, "top": {"eV_against_the_top_on_the_structures_mesh": 0.0, "parting_Al1–F3_Å": 3.64, "bonded": "Al to 2 Al; F to 1 Al (×2)"}, "after": {"eV_against_the_top_on_the_structures_mesh": -0.11, "parting_Al1–F3_Å": 5.1, "bonded": "Al to 3 Al; F to 1 Al (×2)"}}, "at_the_top": {"bonds_to_the_slab_Å": {"Al1–Al(s)": [2.72, 3.04], "F2–Al(s)": [1.89], "F3–Al(s)": [1.71]}, "own_bonds_Å": {"Al1–F2": 1.86}, "bader_charge_e": -1.35, "bader_charges_e": {"Al1": 0.58, "F2": -1.0, "F3": -0.93}, "work_function_eV": {"clean": 3.36, "with_it": 3.97}, "largest_move_of_a_slab_atom_Å": 0.23, "wavenumbers_cm-1": "46i 104 110 116 130 162 300 427 530", "structure_Å": "Al1 0.00 0.00 2.44; F2 -0.65 -1.68 2.00; F3 3.46 -1.01 1.95; Al(s) -0.66 -1.84 0.12; Al(s) 1.03 0.70 0.02; Al(s) 3.48 -0.99 0.23"}}, "run_times": ["a search for a fragment's poses with the learned potential PET-MAD (87 atoms): 401 s on 16 vCPUs (AMD EPYC).", "a search for a step's saddles with the learned potential PET-MAD (87 atoms): 394 s on 16 vCPUs (AMD EPYC).", "rev-vdW-DF2 search for a saddle and its ends in our DFT code, with the learned potential PET-MAD choosing the steps, 2 runs (87 atoms): 471 to 477 s each on 16 vCPUs (Intel Xeon).", "rev-vdW-DF2 relaxation of a slab in our DFT code (84 atoms): 28 s on 16 vCPUs (AMD EPYC).", "rev-vdW-DF2 single point on a slab in our DFT code, with a search for lower electronic states, 3 runs (84 to 87 atoms): 19 to 295 s each on 16 vCPUs (AMD EPYC, Intel Xeon).", "r²SCAN+rVV10 single point on a slab in our DFT code, with a search for lower electronic states, 2 runs (84 to 87 atoms): 89 to 121 s each on 16 vCPUs (AMD EPYC).", "optB88-vdW single point on a slab in our DFT code, with a search for lower electronic states, 2 runs (84 to 87 atoms): 34 to 42 s each on 16 vCPUs (AMD EPYC).", "RPBE single point on a slab in our DFT code, with a search for lower electronic states, 2 runs (84 to 87 atoms): 21 to 27 s each on 16 vCPUs (AMD EPYC).", "searches for saddles and their ends with a learned potential, and not DFT (87 atoms): 8 s on one shared H100.", "rev-vdW-DF2 force constants of an adsorbate by finite differences in our DFT code (87 atoms): 290 s on 16 vCPUs (AMD EPYC)."]}